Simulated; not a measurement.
{"formula": "ScHfAl2", "space_group": "Cmmm", "property": "Bader charges", "method": {"name": "r²SCAN, with Bader's analysis of the density", "program": "our DFT code", "known_error": "In our tests on over 100 crystals, our DFT code's and VASP's mean charges of an element differed by 0.01 e in the median, and by about 0.3 e at most, in perchlorates, where our DFT code's match a calculation with all the electrons."}, "notes": ["A Bader charge is not an oxidation state: in a salt it's usually smaller, and in an alloy it also counts how the atoms share the space.", "Our own script averages the atoms' charges, and gives any maximum of the density on a bond between two like atoms of a non-metal or metalloid to those atoms.", "Electrons between the atoms, as in an electride, count as an atom's unless the density has a maximum there.", "The values leave out spin–orbit coupling."], "caution": "The crystal's structure or ground state is in some doubt; see the notes after the results.", "structure": {"cell": {"a": 6.089, "b": 8.321, "c": 2.986}, "sites": [["Sc", "2a", 0, 0, 0], ["Hf", "2b", 0.5, 0, 0], ["Al", "4f", 0.25, 0.25, 0.5]], "relaxed_in": "r²SCAN", "starting_structure": "a calculated one from the Alexandria database"}, "values": {"mean_charges_e": {"Sc": 1.23, "Hf": 0.61, "Al": -0.92}, "mean_basin_volumes_Å3": {"Sc": 12.4, "Hf": 18.8, "Al": 22.2}}, "ground_state": {"method": "r²SCAN", "program": "our DFT code", "energy_above_hull_meV_per_atom": 65, "magnetic_order": "antiferromagnetic"}, "notes_on_the_results": {"notes": ["The remaining notes are on the crystal's structure and ground state.", "DFT often gives a metal weak moments that the real one lacks, so this one's may not be real."]}, "run_times": {"this_property": ["Our DFT code, r²SCAN single point with Bader charges (8 atoms, 1,440 k-points, spin-polarised): 92 s on 16 vCPUs (AMD EPYC)."]}}